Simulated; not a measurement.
{"formula": "La5MgS8", "space_group": "I-4", "property": "plasma frequency and Fermi velocity", "method": {"name": "r²SCAN", "program": "The DFT code and BoltzTraP2 26.3.1", "known_error": "In our tests on 28 metals, its plasma frequencies missed the measured ones by 13% in the median and were mostly too high, most of all in the magnets Fe and FeSn, at 1.7 and 2.6 times the measured."}, "notes": ["BoltzTraP2 interpolated the bands from 105 irreducible k-points. The sums over the Fermi surface are at 300 K, without spin–orbit coupling. The plasma frequency is Drude's, unscreened. All electrons are taken to have one mean free path λ, which isn't calculated. Correlations that make electrons heavier are left out."], "values": {"plasma_frequency_eV": 1.37, "rms_fermi_velocity_1e5_m_per_s": 2.08, "resistivity_times_mean_free_path_1e-16_ohm_m2": 56.5, "lowest_plasma_frequency_eV": 1.1, "highest_plasma_frequency_eV": 1.49, "resistivity_times_mean_free_path_along_best_axis_1e-16_ohm_m2": 51.0, "resistivity_times_mean_free_path_along_worst_axis_1e-16_ohm_m2": 72.0}, "structure": {"cell": {"a": 8.642, "c": 8.854}, "sites": [["La", "2a", 0, 0, 0], ["La", "8g", 0.134, 0.2555, 0.6148], ["Mg", "2c", 0, 0.5, 0.25], ["S", "8g", 0.0585, 0.1978, 0.2936], ["S", "8g", 0.0801, 0.3201, 0.9332]], "relaxed_in": "r²SCAN", "starting_structure": "a calculated one from the Alexandria database"}, "ground_state": {"method": "r²SCAN", "program": "dft", "energy_above_hull_meV_per_atom": 69, "magnetic_order": "none"}, "notes_on_the_results": {"notes": ["The plasma frequency is 1.49 eV in the ab plane and 1.10 along c, with a root mean square of 1.37. On their own k-mesh, these sums have 0.39 states per eV and atom at the Fermi level.", "The resistivity times λ is 51.0 × 10⁻¹⁶ Ω m² in the ab plane and 72.0 along c, with a harmonic mean of 56.5.", "The remaining notes are on the crystal's structure and ground state.", "The ground state's Fermi level lies about 0.5 eV above a gap of about 2.2 eV, with 1 electron between them for every 14 atoms."]}, "run_times": {"this_property": ["r²SCAN single point with band energies, 3 runs (14 atoms, 192 k-points): from 19 s (bands at 36 k-points) to 48 s (bands at 320 k-points) on 16 vCPUs (AMD EPYC), summing to 90 s.", "BoltzTraP2, band interpolation and Boltzmann transport, 2 runs (14 atoms, 5 bands): 4 s (36 irreducible k-points) and 4 s (105 irreducible k-points) on 4 vCPUs (AMD EPYC).", "Together these used 25 vCPU-minutes."]}}